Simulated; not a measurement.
{"formula": "Ba2Ru3O10", "space_group": "C2/m", "property": "a calculation that gave no result", "of": {"calculation": "small strains"}, "method": {"name": "small strains, for the crystal as relaxed in r²SCAN", "program": "The DFT code for the ground state"}, "notes": ["The remaining notes are on the crystal's structure and ground state.", "Without a U, r²SCAN can turn an insulating oxide or halide with moments into a metal.", "r²SCAN can give a metal moments that are too large, or that the real one lacks, and can choose the wrong order."], "caution": "The crystal's structure or ground state is in some doubt; see the notes after the results.", "structure": {"cell": {"a": 18.344, "b": 5.856, "c": 7.826, "beta": 112.14}, "sites": [["Ba", "4i", 0.1117, 0, 0.7279], ["Ba", "4i", 0.2133, 0, 0.2988], ["Ru", "4g", 0, 0.2603, 0], ["Ru", "4i", 0.3189, 0, 0.9822], ["Ru", "4i", 0.4184, 0, 0.5259], ["O", "4e", 0.25, 0.25, 0], ["O", "4h", 0, 0.2951, 0.5], ["O", "4i", 0.0198, 0, 0.1616], ["O", "4i", 0.269, 0, 0.7324], ["O", "4i", 0.3633, 0, 0.2625], ["O", "4i", 0.4747, 0, 0.8042], ["O", "8j", 0.1082, 0.2657, 0.0191], ["O", "8j", 0.1367, 0.2599, 0.4566]], "relaxed_in": "r²SCAN", "starting_structure": "a calculated one from the Alexandria database"}, "ground_state": {"method": "r²SCAN", "program": "dft", "energy_above_hull_meV_per_atom": 24, "magnetic_order": "ferrimagnetic"}, "notes_on_the_results": {"notes": ["A strained cell's electrons did not reach self-consistency.", "The remaining notes are on the crystal's structure and ground state.", "In its magnetic order, a distortion strains the crystal by up to 0.5% and shifts atoms by up to 0.08 Å, which is averaged out in the structure that is given.", "The ground state leaves out spin–orbit coupling, which is strong on Ru, and can change or remove the moments, and with them the order and any gap."]}, "run_times": {"this_calculation": ["r²SCAN relaxation in a fixed cell for the elastic constants, 2 runs (60 atoms, 5×5×5 k-mesh, spin-polarised): 2.1 h (11 steps) and 2.2 h (12 steps) on 16 vCPUs (AMD EPYC).", "r²SCAN relaxation in a fixed cell for the elastic constants, with its SCF unconverged, 4 runs (60 atoms, 5×5×5 k-mesh, spin-polarised): 59 min to 2.8 h each on 16 vCPUs, summing to 6.9 h.", "Together these used 181 vCPU-hours."]}}